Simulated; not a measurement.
{"formula": "ZnScRhO4", "space_group": "Imma", "property": "orbital make-up of the electronic states", "method": {"name": "r²SCAN, with Löwdin's projections of the states", "program": "our DFT code", "known_error": "In our tests on 61 crystals, our DFT code and VASP agreed within 0.05 eV on a centre and 1 point on a share nine times in ten, but another choice of orbitals often changes a share by 10 to 60% of itself, and typically moves a centre by 0.1 eV, or by 0.3 for an early metal's d and 0.7 for a metal's p."}, "notes": ["Our DFT code projects the states on free atoms' orbitals, made orthogonal by Löwdin's method, and our own script averages over energy, so counts and shares are approximate.", "A shell's centre is the mean energy of the middle 80% of its filled states, over all its element's atoms, and its marks are the means around their 10% and 90% points. Its count includes its share of the bonds, so a formally empty shell has one too.", "What a shell has below the lowest energy that is counted, as in the 2s bands of N, O and F, is left out, so its count can be short.", "In our tests against measurement (in arXiv:1505.05245 and arXiv:2007.11150), r²SCAN put the d states of Zn and Cd 1.6 to 3.2 eV too high.", "Energies are from the valence-band top, and states are counted down to −12 eV, or −17 for Zn 3d. A shell may have gaps between its marks, so its centre is a mean and needn't be a level. Weight in a distant band can pull a mark far out, and the centre too.", "The shares of the highest filled and the lowest empty state are means over any states that are degenerate with them. Those within 0.3 eV can differ, since a flatter band nearby can outweigh that state.", "The rest of the states lies in shells that aren't named, such as most elements' outer s, or in no orbital, as between the atoms. Most metals' empty p shells aren't projected on, so their neighbours' counts and shares take in part of that weight.", "The d shell of Sc is wide enough to take in part of the neighbours' states, so its weight in the filled states can be too high.", "The remaining notes are on the crystal's structure and ground state.", "The gap of an oxide of Zn, Cd, In or tetravalent Sn in r²SCAN is often half the real one."], "structure": {"cell": {"a": 6.128, "b": 6.156, "c": 8.406}, "sites": [["Zn", "4e", 0, 0.25, 0.6168], ["Sc", "4a", 0, 0, 0], ["Rh", "4c", 0.25, 0.25, 0.25], ["O", "8h", 0, 0.0238, 0.2514], ["O", "8i", 0.2301, 0.25, 0.0042]], "relaxed_in": "r²SCAN", "starting_structure": "a calculated one from the Alexandria database"}, "values": {"filled_shells": {"Zn 3d": {"electrons_per_atom": 9.9, "centre_eV": -5.85, "lower_mark_eV": -6.8, "upper_mark_eV": -3.6}, "Sc 3d": {"electrons_per_atom": 1.2, "centre_eV": -4.48, "lower_mark_eV": -6.7, "upper_mark_eV": -2.3}, "Rh 4d": {"electrons_per_atom": 7.3, "centre_eV": -2.54, "lower_mark_eV": -6.2, "upper_mark_eV": -0.5}, "O 2p": {"electrons_per_atom": 5.0, "centre_eV": -4.31, "lower_mark_eV": -6.6, "upper_mark_eV": -1.9}}, "shares_within_0.3_eV_of_the_valence_band_top_percent": {"Rh 4d": 58, "O 2p": 38, "Zn 3d": 1, "the rest": 2}, "shares_within_0.3_eV_of_the_conduction_band_bottom_percent": {"Rh 4d": 56, "O 2p": 17, "Sc 3d": 1, "the rest": 26}, "shares_of_the_highest_filled_state_percent": {"Rh 4d": 56, "O 2p": 42, "Zn 3d": 1, "the rest": 1}, "shares_of_the_lowest_empty_state_percent": {"Rh 4d": 57, "O 2p": 14, "the rest": 29}}, "ground_state": {"method": "r²SCAN", "program": "our DFT code", "energy_above_hull_meV_per_atom": 5, "magnetic_order": "none"}, "run_times": {"this_property": ["Our DFT code, r²SCAN single point with density of states (14 atoms, 6×6×6 k-mesh, 13×13×13 k-mesh for the density of states): 26 s on 16 vCPUs (AMD EPYC)."]}}